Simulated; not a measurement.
{"formula": "RbKBiF6", "space_group": "P-31c", "property": "relaxed structure and formation energy", "method": {"name": "r²SCAN", "program": "dft", "known_error": "On oxides and halides in our tests, it missed measured formation enthalpies by 0.07 eV per atom and volumes by 1% on average. Its competing phases and elements may have used any of our builds. Put on one zero, their energies agreed within 0.13 meV per atom in nine of ten, but about one magnetic run in fifty ended in another state."}, "notes": ["A learned potential took the relaxation's first steps, and DFT finished it. No distortion of lower symmetry was looked for, except any that an order of spins or orbitals brings, so the crystal may be unstable against one.", "The values with spin–orbit coupling rest on a further run, with no atom moved and the spins started along c. All the others leave it out. In our tests on four compounds of Pb, formation energies lay 0.12 eV per atom below measured enthalpies on average without the coupling, and 0.03 below with it.", "Without spin–orbit coupling, which lowers free atoms of Tl, Pb, Bi and Po, the cohesive energy is too high.", "The formation energy is relative to bcc Rb, bcc K, rhombohedral Bi and F₂ molecules.", "Our list of phases has no other structure of this formula, so none was compared.", "r²SCAN can choose the wrong magnetic order, or give one to a crystal that really has none."], "caution": "Some of these results are doubtful; see the notes after them.", "structure": {"cell": {"a": 6.573, "c": 10.439}, "sites": [["Rb", "2b", 0, 0, 0], ["K", "2c", "1/3", "2/3", 0.25], ["Bi", "2d", "2/3", "1/3", 0.25], ["F", "12i", 0.0584, 0.3961, 0.6383]], "relaxed_in": "r²SCAN", "before_relaxation": {"source": "a calculated one from the Alexandria database", "space_group": "P-31c", "cell": {"a": 6.711, "c": 10.237}, "sites": [["Rb", "2b", 0, 0, 0], ["K", "2c", "1/3", "2/3", 0.25], ["Bi", "2d", "2/3", "1/3", 0.25], ["F", "12i", 0.0589, 0.3968, 0.6353]]}}, "values": {"formation_energy_eV_per_atom": -2.601, "energy_above_hull_meV_per_atom": 82, "cohesive_energy_eV_per_atom": 3.62, "band_gap_eV": 0.63, "gap_is_direct": false, "least_direct_gap_eV": 0.73, "density_g_per_cm3": 3.81, "volume_Å3_per_atom": 21.7, "magnetic_order": "antiferromagnetic", "kind_of_order_is_decided_in_this_method": true, "net_moment_μB_per_formula_unit": 0.0, "formation_energy_with_spin_orbit_eV_per_atom": -2.539, "band_gap_with_spin_orbit_eV": 0.63, "dimensions_of_bonding": 3, "is_polar": false, "nearest_neighbours_Å": {"Bi–F": 2.14, "K–F": 2.66, "Rb–F": 2.83}, "neighbours": {"Rb": "6 F at 2.83 Å [RbF₆ octahedron, angles 84 to 96°]", "K": "6 F at 2.66 Å", "Bi": "6 F at 2.14 Å [BiF₆ octahedron, angles 86 to 93°]", "F": "1 Bi at 2.14 Å, 1 K at 2.66 Å and 1 Rb at 2.83 Å"}, "shortest_distances_of_other_pairs_Å": {"K–Bi": 3.8}, "lowest_mixture_of_other_formulas": [{"formula": "Rb3BiF8", "space_group": "P6_3mc", "share_of_atoms": 0.444, "formation_energy_eV_per_atom": -2.624, "structure_is_by_analogy": true}, {"formula": "KBiF4", "space_group": "Pnma", "share_of_atoms": 0.333, "formation_energy_eV_per_atom": -2.795, "structure_is_by_analogy": true}, {"formula": "K3BiF8", "space_group": "C2/c", "share_of_atoms": 0.222, "formation_energy_eV_per_atom": -2.634, "structure_is_by_analogy": true}], "energy_above_that_mixture_meV_per_atom": 82}, "notes_on_the_results": {"notes": ["The hull is built from a list of measured and predicted phases of these elements, in the same method. Most of those were relaxed by a learned potential and then loosely by DFT, which in a few left the potential's cell as it was. Unlike the crystal, the competing phases and elements weren't searched for opposed orders of spins that no one atom holds, which could lower some of them.", "Each spin is spread over several atoms or lies between them. The spin density's absolute value adds up to 1.11 μB per formula unit, and the moments within atomic spheres, without their signs, to 0.87. The state that counts as parallel spins has a net moment of 1.00 μB per formula unit.", "The band gap is indirect, from K to A. The least direct gap lies at A.", "Spin–orbit coupling changes the gap by at most a third, and on average narrows the direct gaps by under a third of the least one, so the bands are taken not to be inverted by it.", "Where a spin is spread over several atoms, as here, the gap in r²SCAN was typically about half of HSE06's in our tests.", "By the formula's charges, its Bi has a partly filled s shell, so in the real crystal those ions may split into two valences, and have no moments. In our tests the lowest forms of BaBiO₃, SrBiO₃ and BiO₂ had two Bi sites and no moments."]}, "run_times": {"relaxation_and_ground_state": ["The learned potential PET-MAD, first guess at the structure, which DFT may not use (18 atoms): 14 s on 4 vCPUs (AMD EPYC).", "r²SCAN single point, 4 runs (18 atoms): from 5 s (48 k-points, light settings) to 17 s (24 k-points, spin-polarised) on 4 vCPUs (AMD EPYC), summing to 42 s.", "r²SCAN single point, 6 runs: from 5 s (18 atoms, 100 k-points, spin-polarised, light settings) to 20 s (36 atoms, 50 k-points, spin-polarised, light settings) on 16 vCPUs, summing to 69 s.", "r²SCAN relaxation (18 atoms, 48 k-points, spin-polarised, 6 steps): 12 s on 16 vCPUs (AMD EPYC).", "r²SCAN single point, 16 runs (spin-polarised): from 5 s (18 atoms, 18 k-points, light settings) to 5.3 min (36 atoms, 72 k-points) on 4 vCPUs, summing to 23 min.", "r²SCAN single point (36 atoms, 72 k-points, spin-polarised): 2.6 min on 16 vCPUs (Intel Xeon).", "r²SCAN single point with band energies, 3 runs (18 atoms, spin-polarised): from 39 s (48 k-points, bands at 9 k-points) to 4.6 min (144 k-points, bands at 52 k-points) on 4 vCPUs (Intel Xeon), summing to 7.9 min.", "r²SCAN+SOC single point with band energies (18 atoms, 48 k-points, bands at 9 k-points): 13 min on 4 vCPUs (Intel Xeon).", "r²SCAN+SOC single point with band energies (18 atoms, 48 k-points, with a search for the band edges over many further k-points): 16 min on 16 vCPUs (Intel Xeon).", "Together these used 8.3 vCPU-hours."]}}